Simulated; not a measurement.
{"formula": "Ba9Ge4O", "space_group": "I4/m", "property": "relaxed structure and formation energy", "method": {"name": "r²SCAN", "program": "dft", "known_error": "On alloys and other crystals with few anions or none in our tests, it missed measured formation enthalpies by 0.05 eV per atom and volumes by 1.5% on average."}, "notes": ["A learned potential took the relaxation's first steps, and DFT finished it. No distortion of lower symmetry was looked for, except any that an order of spins or orbitals brings, so the crystal may be unstable against one.", "The hull is built from a list of measured and predicted phases of these elements, in the same method. Most of those were relaxed by a learned potential and then loosely by DFT, which in a few left the potential's cell as it was.", "A label such as Ba1 counts that element's sites, in the structure's order.", "The formation energy is relative to bcc Ba, diamond Ge and O₂ molecules.", "Our list of phases has no other structure of this formula, so none was compared."], "caution": "Some of these results are doubtful; see the notes after them.", "structure": {"cell": {"a": 13.49, "c": 5.592}, "sites": [["Ba", "2a", 0, 0, 0], ["Ba", "8h", 0.1203, 0.3544, 0], ["Ba", "8h", 0.329, 0.6071, 0], ["Ge", "8h", 0.0993, 0.7558, 0], ["O", "2b", 0, 0, 0.5]], "relaxed_in": "r²SCAN", "before_relaxation": {"source": "a calculated one, made by putting other elements into a structure from the Materials Project or the Crystallography Open Database and relaxing it with the learned potential PET-OMat", "space_group": "I4/m", "cell": {"a": 13.673, "c": 5.628}, "sites": [["Ba", "2a", 0, 0, 0], ["Ba", "8h", 0.1166, 0.3575, 0], ["Ba", "8h", 0.3296, 0.6075, 0], ["Ge", "8h", 0.1008, 0.7553, 0], ["O", "2b", 0, 0, 0.5]]}}, "values": {"formation_energy_eV_per_atom": -0.922, "energy_above_hull_meV_per_atom": 31, "cohesive_energy_eV_per_atom": 3.54, "band_gap_eV": 0.31, "gap_is_direct": false, "least_direct_gap_eV": 0.45, "density_g_per_cm3": 5.03, "volume_Å3_per_atom": 36.35, "magnetic_order": "none", "dimensions_of_bonding": 3, "is_polar": false, "nearest_neighbours_Å": {"Ba–O": 2.72, "Ba–Ge": 3.32}, "neighbours": {"Ba1": "2 O at 2.80 Å (180° apart) and 4 Ge at 3.56 Å", "Ba2": "4 Ge (1 at 3.32, 2 at 3.40 and 1 at 3.82 Å) and 3 Ba (1 at 3.69 and 2 at 3.74 Å)", "Ba3": "1 O at 2.72 Å, 5 Ge (2 at 3.49, 1 at 3.69 and 2 at 4.07 Å) and 7 Ba at 3.69 to 3.90 Å", "Ge": "10 Ba at 3.32 to 4.07 Å", "O": "6 Ba (4 at 2.72 and 2 at 2.80 Å) [OBa₆ octahedron]"}, "lowest_mixture_of_other_formulas": [{"formula": "Ba2Ge", "space_group": "Pnma", "share_of_atoms": 0.643, "formation_energy_eV_per_atom": -0.64, "structure_is_from": "the Materials Project"}, {"formula": "Ba3GeO", "space_group": "Pnma", "share_of_atoms": 0.357, "formation_energy_eV_per_atom": -1.517, "structure_is_from": "the Materials Project"}], "energy_above_that_mixture_meV_per_atom": 31}, "notes_on_the_results": {"notes": ["With a gap as narrow as this crystal's, r²SCAN can put the wrong valley lowest, as it does in Ge.", "No moments survive from a start with parallel spins.", "The band gap is indirect, from a point near k = (0, 0, 0.42) to Γ. The least direct gap lies at a point near k = (0.02, 0.97, 0.15). Here k is in the reciprocal axes of the conventional cell.", "In r²SCAN, a gap as narrow as this crystal's is often half the real one, or less."]}, "run_times": {"relaxation_and_ground_state": ["The learned potential PET-MAD, first guess at the structure, which DFT may not use (14 atoms): 11 s on 4 vCPUs (Intel Xeon).", "r²SCAN single point, 3 runs (14 atoms, 24 k-points): from 10 s (light settings) to 47 s (spin-polarised) on 4 vCPUs (AMD EPYC), summing to 94 s.", "r²SCAN relaxation, 2 runs (14 atoms): 8 s (81 k-points, 2 steps) and 19 s (48 k-points, 6 steps) on 16 vCPUs (AMD EPYC).", "r²SCAN single point with band energies, 2 runs (14 atoms, 48 k-points): 9 s (bands at 62 k-points) and 18 s (bands at 35 k-points) on 16 vCPUs (AMD EPYC).", "r²SCAN single point with band energies (14 atoms, 48 k-points, bands at 17 k-points): 36 s on 4 vCPUs (AMD EPYC).", "Together these used 24 vCPU-minutes."]}}